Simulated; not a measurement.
{"formula": "CsSbBr6", "space_group": "C2/m", "property": "band gap under pressure", "method": {"name": "r²SCAN+rVV10, from cells of slightly less and more volume with the shape and atoms relaxed, at 0 K", "program": "dft", "known_error": "In our tests of r²SCAN on nine mostly stiff crystals without moments, the gap's dE/d ln V was on average 1.0 eV from the measured one and its dE/dP 7 meV per GPa, though a soft crystal's error per GPa can be many times that."}, "notes": ["The slopes leave out spin–orbit coupling, which can change them."], "caution": "Some of these results are doubtful; see the notes after them.", "values": {"gap_slope_with_pressure_meV_per_GPa": -83.4, "gap_slope_with_log_volume_eV": 1.03, "least_direct_gap_slope_with_log_volume_eV": 0.03, "hydrostatic_bulk_modulus_GPa": 12.4}, "structure": {"cell": {"a": 10.115, "b": 10.019, "c": 7.14, "beta": 124.82}, "sites": [["Cs", "2a", 0, 0, 0], ["Sb", "2b", 0, 0.5, 0], ["Br", "4i", 0.1944, 0, 0.6763], ["Br", "8j", 0.0438, 0.3207, 0.7834]], "relaxed_in": "r²SCAN+rVV10", "starting_structure": "a calculated one from the Alexandria database"}, "ground_state": {"method": "r²SCAN+rVV10", "program": "dft", "energy_above_hull_meV_per_atom": 39, "band_gap_eV": 0.89, "band_gap_with_spin_orbit_eV": 0.9, "magnetic_order": "none"}, "notes_on_the_results": {"notes": ["With 2% less and more volume (steps of 0.02 in ln V), and the shape and atoms relaxed, the pressure changes by +0.26 and −0.23 GPa, which is a bulk modulus of 12.4 GPa. Each 1% of volume changes a by 0.40%, b by 0.32% and c by 0.43%, and the angles too.", "The r²SCAN+rVV10 gap changes by −21 meV when squeezed and by +21 meV when stretched, so dE/d ln V is 1.03 eV and dE/dP is −83.4 meV per GPa.", "The least direct gap changes by 0 meV when squeezed and by +2 meV when stretched, so its dE/d ln V is 0.03 eV and its dE/dP is −2.8 meV per GPa. The two sides differ, so that slope is rough.", "In this method a strain lowers the structure's energy, so it is mechanically unstable, and these results are for it with its symmetry kept.", "A slope of under 1 eV in the volume is within the method's error, so even its sign is unsure.", "The remaining notes are on the crystal's structure and ground state.", "The crystal lies 39 meV per atom above another structure of this formula, one built by analogy with a form of CsSbCl₆, in space group C2/c.", "At its size, the gap in r²SCAN+rVV10 is typically 20 to 40% too narrow, by our tests, and can be under half the real one."]}, "run_times": {"this_property": ["r²SCAN+rVV10 relaxation in a fixed cell, 9 runs (8 atoms, 144 k-points): from 6 s to 17 s (both of those: 1 step) on 16 vCPUs (Intel Xeon), summing to 1.8 min.", "r²SCAN+rVV10 single point with band energies, 3 runs (8 atoms, bands at 50 k-points): from 3 s to 11 s (both of those: 72 k-points) on 16 vCPUs, summing to 21 s.", "Together these used 34 vCPU-minutes."]}}